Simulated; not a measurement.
{"formula": "Sc2MgIn2", "space_group": "P4/mbm", "property": "optical response and colour of a metal", "method": {"name": "r²SCAN", "program": "dft", "known_error": "In our tests on 21 metals, its reflectance near 633 nm missed the measured one by 4 percentage points in the median, but by 19 to 28 in copper, TiN and AuAl₂, and in an earlier test by 38 in VN."}, "notes": ["The spectrum is that of independent particles, without local fields or spin–orbit coupling. The free electrons' damping isn't calculated, but taken as 0.1 eV. The transitions between bands are smeared by 0.1 eV, and their lifetimes, which would smooth peaks and dips, are left out.", "A reflectance is a flat surface's at normal incidence, and the colour is that of its mirror reflection in daylight. They and ε are means over polarisations. The film is free-standing and has that mean ε, and the sunlight is AM1.5G. The sphere is far smaller than the wavelength, and a value for a range is a mean over photon energy.", "The lowest plasmon is taken as the first energy at which ε₁ rises through zero with an ε₂ under 2, or under 5 if that zero is sharp. The strongest peak of energy loss can lie far higher. Over 8 eV ε₁ often grazes zero, so the plasmon can be many eV wide, and another zero could have counted. Its energy hasn't been tested against measurement."], "structure": {"cell": {"a": 7.533, "c": 4.138}, "sites": [["Sc", "4g", 0.1686, 0.6686, 0], ["Mg", "2b", 0, 0, 0.5], ["In", "4h", 0.3663, 0.8663, 0.5]], "relaxed_in": "r²SCAN", "starting_structure": "a calculated one from the Alexandria database"}, "values": {"unscreened_plasma_energy_of_free_electrons_eV": 3.3, "least_unscreened_plasma_energy_over_polarisations_eV": 3.05, "polarisation_of_plasmon_and_onset": "along c", "lowest_plasmon_eV": 12.48, "interband_onset_eV": null, "reflectance_percent": {"450 nm": 46, "550 nm": 50, "633 nm": 55, "650 nm": 56}, "permittivity_at_633_nm": {"ε1": -5.4, "ε2": 11}, "interband_ε2": {"0.5 eV": 84, "0.75 eV": 37, "1 eV": 22, "1.25 eV": 28, "1.5 eV": 22, "2 eV": 10, "3 eV": 8.4, "5 eV": 10}, "plasmonic_quality_−ε1/ε2_at_633_nm": 0.48, "colour_CIELAB": {"L*": 76, "a*": 2, "b*": 4, "C*": 4}, "sunlight_absorbed_by_an_opaque_piece_percent": 43, "daylight_through_a_10_nm_film_percent": 39, "width_of_hyperbolic_range_eV": 0.0, "absorption_of_a_small_sphere_in_water_um2_per_um3": {"400 to 700 nm": 23, "700 to 1350 nm": 6.9}, "mean_interband_ε2_from_800_to_2500_nm": 34}, "ground_state": {"method": "r²SCAN", "program": "dft", "energy_above_hull_meV_per_atom": 67, "magnetic_order": "none"}, "notes_on_the_results": {"notes": ["The free electrons' plasma energy is 3.30 eV (3.1 across c and 3.7 along c). The plasmon is given for light polarised along c, where the crystal conducts best. That polarisation's ε₁ first rises through zero at 1.69 eV, but with an ε₂ of 9.1 that is too damped to count as a plasmon. The lowest zero that is sharp, or has little loss, is the plasmon at 12.48 eV.", "Up to 8 eV, the mean ε₂ of the transitions between bands has a local peak of 14 at 4.4 eV. For light polarised along c, the ε₂ of the transitions between bands is already over 1 at 0.3 eV, the lowest energy that is looked at, so no onset is given. A clear window, in which it stays under 1 just above the plasmon, is looked for only where the plasmon lies under 5 eV.", "At 633 nm, by axis, ε is −9.4 + 13i across c and 2.6 + 8.7i along c. Depending on the polarisation, it reflects 65% across c and 35% along c, a contrast of 30 points.", "Between 0.5 and 5 eV, a small sphere of it in water absorbs with its most prominent peak at 3.32 eV, where its cross-section for each volume is 35 μm² per μm³ and ε is 0.54 + 7.2i for the polarisation that absorbs most. By 5 eV that cross-section has risen further, to 51. The sphere's plasmon needs ε₁ near −3.5 and a small ε₂.", "From 1.69 eV to 2.67 eV, ε₁ is negative for one polarisation and positive for another, and that is the widest of several such stretches. But to count as hyperbolic it has to be larger in size than ε₂ in both, and no such range is 0.05 eV wide. Within that stretch it comes nearest at 2.28 eV, where ε is −5.3 + 9.6i across c and 8.7 + 11i along c."]}, "run_times": {"this_property": ["r²SCAN single point with independent-particle optics (10 atoms, 252 k-points, 63-point k-mesh for the optics, 146 bands, k·p interpolation between the k-points): 61 s on 4 vCPUs (AMD EPYC)."]}}